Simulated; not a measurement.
{"material": "amorphous Ge₄₀As₂₁Te₃₉", "nominal_atomic_percent": {"As": 21.0, "Ge": 40.0, "Te": 39.0}, "how_its_cells_were_made": "A learned potential (a NEP) cooled 6 melts of about 100 atoms (starting temperature 1200 K) at 0.7 K/ps, under 0.3 GPa, and another, PET-MAD, annealed them. VASP, in r²SCAN+rVV10 without spin, then relaxed each glass's atoms and volume at 0 K. The melts were cooled under a load, which was chosen to bring six trial glasses near their measured densities. So fast a quench leaves more disorder than a real glass has, and the composition may really crystallise or unmix.", "cells": 6, "density": {"method": "The volume that VASP's r²SCAN+rVV10 gave after the learned potential's quench.", "known_error": "It was about 4% under the measured density in 32 chalcogenide glasses and films.", "g_per_cm3": 5.38}, "thermal_conductivity": {"method": "Calculated by the harmonic theory of Allen and Feldman, in r²SCAN+rVV10 without spin, by our plane-wave PAW DFT code. That relaxed each cell's atoms again at its volume, to 0.003 eV/Å, and found its force constants by perturbation theory, at 300 eV and Γ. They were interpolated to 4×4×4 wavevectors. The long-ranged forces of the Born charges are left out in every cell, where the filled and empty levels at that k-point, which may be a defect's, lie within 0.5 eV, and the levels there are smeared by 0.05 eV. A mode's diffusivity sums its couplings to the others by the heat flux, and we gave that sum's delta function a Gaussian's standard deviation of 0.36 to 0.38 meV, which is four spacings of the lower half of the modes. The modes have Bose–Einstein statistics, and the structure is frozen at every temperature. Anharmonicity, the long free paths of sound waves, any electrons' heat and a film's interfaces are left out.", "known_error": "It usually reads low, and it failed its check on changes. For about 35 chalcogenide glasses and films at room temperature, it gave a median of about 0.75 of the measured value, and 0.6 to 1.15 for eight in ten. Most bulk selenides read about 0.7, as did Ge₂Sb₂Te₅, the best-measured film, while one laboratory's films and two Te-rich glasses mostly read high. It followed the changes among bulk Ge–Ga–Se glasses, but among like tellurides it did worse than assuming none. Other temperatures are unchecked, and many such glasses soften or crystallise below 600 K.", "numerical_tests": "In tests on about ten chalcogenide cells, another k-point moved the value at 300 K by up to 4%, and the recommended 500 eV by about 1% at most. Leaving out the Born charges' forces lowered it by 2 to 6%. VASP's force constants, with our own sum, gave 7% more in one cell. Twice the atoms moved GeSe₂'s by −1 ± 3%.", "cautions": ["Some of these results are doubtful; see the notes after them."], "at_300_k_w_per_m_k": 0.166, "its_standard_error_over_the_cells": 0.005, "by_cell_at_300_k_w_per_m_k": {"1": 0.179, "2": 0.149, "3": 0.18, "4": 0.166, "5": 0.156, "6": 0.166}, "thermal_diffusivity_at_300_k_mm2_per_s": 0.122, "by_temperature_w_per_m_k": {"100 K": 0.152, "150 K": 0.16, "200 K": 0.163, "250 K": 0.165, "300 K": 0.166, "400 K": 0.167, "500 K": 0.167, "600 K": 0.168}, "notes_on_the_results": {"cautions": ["In cell 1, some interpolated modes away from Γ are imaginary, and are left out."]}}, "minimum_thermal_conductivity": {"method": "Cahill and Pohl's formula, for comparison, with the speeds of sound from Voigt's averages of VASP's r²SCAN+rVV10 elastic constants. For those a learned potential proposed how the ions follow a strain.", "known_error": "It reads high. For about 35 chalcogenides, the value at 300 K was a median 1.3 times the measured one, and 1.1 to 2.1 for eight in ten. Such cells' Young's moduli average about 14% under the measured ones, so the speeds are probably a little low.", "longitudinal_and_transverse_speeds_km_per_s": [2.74, 1.52], "at_300_k_w_per_m_k": 0.33, "at_high_temperature_w_per_m_k": 0.34}, "thermodynamics": {"method": "Our harmonic sums over the same r²SCAN+rVV10 modes of our DFT code, at constant volume.", "known_error": "They weren't checked against measurements. They leave out anharmonicity, expansion, the glass transition and the configurational entropy.", "heat_capacity_j_per_g_k": {"100 K": 0.196, "150 K": 0.227, "200 K": 0.242, "250 K": 0.249, "300 K": 0.253, "400 K": 0.258, "500 K": 0.26, "600 K": 0.261}, "vibrational_entropy_at_300_k_j_per_k_and_mole_of_atoms": 42.8, "zero_point_energy_mev_per_atom": 23.6}, "vibrations": {"method": "Our sums over the same harmonic r²SCAN+rVV10 modes and Allen–Feldman diffusivities of our DFT code, with the cells pooled. A participation ratio is 1 where all atoms share a mode's energy equally.", "known_error": "They weren't checked against measurements. In four cells of various glasses, VASP's wavenumbers agreed within about 5 cm⁻¹ (root mean square). So small a cell describes the lowest band poorly, and overstates a localised mode's participation ratio.", "columns": ["per cent of the modes", "their mean diffusivity in mm²/s", "per cent of the conductivity at 300 K", "their mean participation ratio at Γ"], "by_wavenumber_per_cm": {"0 to 20": [1.6, 0.659, 8.8, 0.25], "20 to 40": [7.9, 0.318, 21.4, 0.39], "40 to 60": [12.8, 0.23, 25.0, 0.43], "60 to 80": [13.6, 0.174, 20.0, 0.47], "80 to 100": [10.3, 0.122, 10.7, 0.42], "100 to 120": [5.9, 0.072, 3.6, 0.29], "120 to 140": [5.6, 0.048, 2.2, 0.24], "140 to 160": [6.4, 0.038, 2.0, 0.18], "160 to 180": [6.4, 0.026, 1.3, 0.14], "180 to 200": [7.5, 0.025, 1.5, 0.15], "200 to 220": [7.4, 0.024, 1.4, 0.14], "220 to 240": [8.2, 0.023, 1.5, 0.15], "240 to 260": [5.1, 0.014, 0.5, 0.09], "260 to 280": [1.3, 0.003, 0.0, 0.05], "280 to 300": [0.2, 0.0, 0.0, 0.03]}}, "run_times": ["r²SCAN+rVV10 relaxation, perturbation theory and Allen–Feldman sums in our DFT code, 6 runs (97 to 103 atoms): 812 to 1,236 s each on 16 vCPUs (AMD EPYC)."]}